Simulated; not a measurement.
{"formula": "CaCo3Ga2", "space_group": "P6/mmm", "property": "orbital make-up of the electronic states", "method": {"name": "r²SCAN, with Löwdin's projections of the states", "program": "our DFT code", "known_error": "In our tests on 61 crystals, our DFT code and VASP agreed within 0.05 eV on a centre and 1 point on a share nine times in ten, but another choice of orbitals often changes a share by 10 to 60% of itself, and typically moves a centre by 0.1 eV, or by 0.3 for an early metal's d and 0.7 for a metal's p."}, "notes": ["Our DFT code projects the states on free atoms' orbitals, made orthogonal by Löwdin's method, and our own script averages over energy, so counts and shares are approximate.", "A shell's centre is the mean energy of the middle 80% of its filled states, over all its element's atoms, and its marks are the means around their 10% and 90% points. Its count includes its share of the bonds, so a formally empty shell has one too.", "Energies are from the Fermi level, and states are counted down to −12 eV, or −17 for Ga 4s and Ga 4p. A shell may have gaps between its marks, so its centre is a mean and needn't be a level. Weight in a distant band can pull a mark far out, and the centre too.", "Densities of states are of both spins, and are converged to about 5%, except beside narrow peaks and in dips. Those at the Fermi level are averaged over about 0.1 eV, so beside a steep edge they take in its tail.", "The rest of the states lies in shells that aren't named, such as most elements' outer s, or in no orbital, as between the atoms. Most metals' empty p shells aren't projected on, so their neighbours' counts and shares take in part of that weight.", "The empty d shell of Ca is projected on for the shares, and not for the counts.", "The d shell of Ca is wide enough to take in part of the neighbours' states, so its weight at the Fermi level can be too high.", "The remaining notes are on the crystal's structure and ground state.", "r²SCAN puts the magnetic metals Cr, Fe and Co too low in energy beside many of their compounds, so one that has been made can seem unstable, most of all where that element is among its competing phases.", "r²SCAN can give a metal moments that are too large, or that the real one lacks, and can choose the wrong order."], "values": {"filled_shells": {"Co 3d": {"electrons_per_atom": 7.8, "centre_eV": -2.42, "lower_mark_eV": -4.0, "upper_mark_eV": -0.8}, "Ga 4s": {"electrons_per_atom": 1.3, "centre_eV": -7.01, "lower_mark_eV": -9.4, "upper_mark_eV": -2.6}, "Ga 4p": {"electrons_per_atom": 2.7, "centre_eV": -3.36, "lower_mark_eV": -6.9, "upper_mark_eV": -0.8}}, "states_at_the_fermi_level_per_eV_per_atom": 0.46, "mean_states_per_eV_per_atom_in_ranges_from_the_fermi_level": {"−1.5 to 0 eV": 0.76, "−0.3 to 0 eV": 0.77, "0 to 0.3 eV": 0.39, "0 to 1.5 eV": 0.74}, "shares_at_the_fermi_level_percent": {"Co 3d": 56, "Ga 4p": 20, "Ca 3d": 8, "Ga 4s": 2, "the rest": 14}, "states_at_the_fermi_level_per_eV_per_atom_of_its_element": {"Ca 3d": 0.22, "Co 3d": 0.52, "Ga 4s": 0.023, "Ga 4p": 0.28}}, "structure": {"cell": {"a": 5.087, "c": 4.054}, "sites": [["Ca", "1a", 0, 0, 0], ["Co", "3g", 0.5, 0, 0.5], ["Ga", "2c", "1/3", "2/3", 0]], "relaxed_in": "r²SCAN", "starting_structure": "a calculated one from the Alexandria database"}, "ground_state": {"method": "r²SCAN", "program": "our DFT code", "energy_above_hull_meV_per_atom": 123, "magnetic_order": "antiferromagnetic"}, "notes_on_the_results": {"notes": ["Within 1.5 eV of the Fermi level the density of states, per eV and atom and averaged over about 0.1 eV, is highest (1.43) at +0.65 eV. It stays above half of that from +0.48 to +1.23 eV. Within 1.5 eV of the Fermi level it is lowest (0.37) at the upper end of that range."]}, "run_times": {"this_property": ["Our DFT code, r²SCAN single point with density of states, 2 runs (12 atoms, 320 k-points, 1,800-point k-mesh for the density of states, spin-polarised): 67 to 76 s each on 16 vCPUs (AMD EPYC).", "Of these, the runs added for the analysis of the shells (methods run: r²SCAN) used 18 vCPU-minutes.", "Of these, the runs added for the analysis of the Fermi level (methods run: r²SCAN) used 20 vCPU-minutes.", "A calculation may also rest on runs that weren't added for it."]}}